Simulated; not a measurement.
{"formula": "Mg3Ir4Sn", "space_group": "Pmmm", "property": "orbital make-up of the electronic states", "method": {"name": "r²SCAN, with Löwdin's projections of the states", "program": "our DFT code", "known_error": "In our tests on 61 crystals, our DFT code and VASP agreed within 0.05 eV on a centre and 1 point on a share nine times in ten, but another choice of orbitals often changes a share by 10 to 60% of itself, and typically moves a centre by 0.1 eV, or by 0.3 for an early metal's d and 0.7 for a metal's p."}, "notes": ["Our DFT code projects the states on free atoms' orbitals, made orthogonal by Löwdin's method, and our own script averages over energy, so counts and shares are approximate.", "A shell's centre is the mean energy of the middle 80% of its filled states, over all its element's atoms, and its marks are the means around their 10% and 90% points. Its count includes its share of the bonds, so a formally empty shell has one too.", "Energies are from the Fermi level, and states are counted down to −12 eV, or −17 for Sn 5s and Sn 5p. A shell may have gaps between its marks, so its centre is a mean and needn't be a level. Weight in a distant band can pull a mark far out, and the centre too.", "Densities of states are of both spins, and are converged to about 5%, except beside narrow peaks and in dips. Those at the Fermi level are averaged over about 0.1 eV, so beside a steep edge they take in its tail.", "The rest of the states lies in shells that aren't named, such as most elements' outer s, or in no orbital, as between the atoms. Most metals' empty p shells aren't projected on, so their neighbours' counts and shares take in part of that weight.", "These states are calculated without spin–orbit coupling, which would split Ir 5d and Sn 5p."], "values": {"filled_shells": {"Ir 5d": {"electrons_per_atom": 8.5, "centre_eV": -2.31, "lower_mark_eV": -4.4, "upper_mark_eV": -0.8}, "Sn 5s": {"electrons_per_atom": 1.3, "centre_eV": -8.92, "lower_mark_eV": -10.9, "upper_mark_eV": -4.3}, "Sn 5p": {"electrons_per_atom": 2.8, "centre_eV": -4.71, "lower_mark_eV": -7.7, "upper_mark_eV": -1.4}}, "states_at_the_fermi_level_per_eV_per_atom": 0.28, "mean_states_per_eV_per_atom_in_ranges_from_the_fermi_level": {"−1.5 to 0 eV": 1.04, "−0.3 to 0 eV": 0.33, "0 to 0.3 eV": 0.25, "0 to 1.5 eV": 0.24}, "shares_at_the_fermi_level_percent": {"Ir 5d": 61, "Sn 5p": 7, "Sn 5s": 1, "the rest": 31}, "states_at_the_fermi_level_per_eV_per_atom_of_its_element": {"Ir 5d": 0.34, "Sn 5s": 0.023, "Sn 5p": 0.15}}, "structure": {"cell": {"a": 3.139, "b": 4.413, "c": 8.806}, "sites": [["Mg", "1a", 0, 0, 0], ["Mg", "2r", 0, 0.5, 0.2424], ["Ir", "1f", 0.5, 0.5, 0], ["Ir", "1h", 0.5, 0.5, 0.5], ["Ir", "2s", 0.5, 0, 0.251], ["Sn", "1c", 0, 0, 0.5]], "relaxed_in": "r²SCAN", "starting_structure": "a calculated one from the Alexandria database"}, "ground_state": {"method": "r²SCAN", "program": "our DFT code", "energy_above_hull_meV_per_atom": 49, "magnetic_order": "none"}, "notes_on_the_results": {"notes": ["Within 1.5 eV of the Fermi level the density of states, per eV and atom and averaged over about 0.1 eV, is highest (1.74) at −1.35 eV. It stays above half of that from −2.58 to −0.48 eV, which reaches beyond those 1.5 eV. Within 1.5 eV of the Fermi level it is lowest (0.17) at +0.80 eV."]}, "run_times": {"this_property": ["Our DFT code, r²SCAN single point with density of states (8 atoms, 352 k-points, 2,520-point k-mesh for the density of states): 18 s on 16 vCPUs (AMD EPYC)."]}}